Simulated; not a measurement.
{"formula": "Hg2(HF2)F4", "space_group": "C2/m", "property": "plasma frequency and Fermi velocity", "method": {"name": "r²SCAN", "program": "The DFT code and BoltzTraP2 26.3.1", "known_error": "In our tests on 28 metals, its plasma frequencies missed the measured ones by 13% in the median and were mostly too high, most of all in the magnets Fe and FeSn, at 1.7 and 2.6 times the measured."}, "notes": ["BoltzTraP2 interpolated the bands from 2952 irreducible k-points. The sums over the Fermi surface are at 300 K, without spin–orbit coupling. The plasma frequency is Drude's, unscreened. All electrons are taken to have one mean free path λ, which isn't calculated. Correlations that make electrons heavier are left out."], "caution": "The crystal's structure or ground state is in some doubt; see the notes after the results.", "values": {"plasma_frequency_eV": 2.38, "rms_fermi_velocity_1e5_m_per_s": 3.59, "resistivity_times_mean_free_path_1e-16_ohm_m2": 36.2, "lowest_plasma_frequency_eV": 0.23, "highest_plasma_frequency_eV": 3.8, "resistivity_times_mean_free_path_along_best_axis_1e-16_ohm_m2": 15.4, "resistivity_times_mean_free_path_along_worst_axis_1e-16_ohm_m2": null}, "structure": {"cell": {"a": 8.526, "b": 7.259, "c": 5.261, "beta": 115.32}, "sites": [["Hg", "4e", 0.25, 0.25, 0], ["H", "2c", 0, 0, 0.5], ["F", "4g", 0, 0.2421, 0], ["F", "4i", 0.143, 0, 0.6516], ["F", "4i", 0.3217, 0, 0.2342]], "relaxed_in": "r²SCAN", "starting_structure": "a calculated one from the Alexandria database"}, "ground_state": {"method": "r²SCAN", "program": "dft", "energy_above_hull_meV_per_atom": 61, "magnetic_order": "none"}, "notes_on_the_results": {"notes": ["The plasma frequency is 3.80 eV along a, 1.57 along b and 0.23 normal to the ab plane, with a root mean square of 2.38. On their own k-mesh, these sums have 0.28 states per eV and atom at the Fermi level.", "The resistivity times λ is 15.4 × 10⁻¹⁶ Ω m² along a, 57.8 along b and 1300 normal to the ab plane, with a harmonic mean of 36.2. A product of over 999 isn't given as a value, since it is only rough, and the k-mesh's noise can make it far too low.", "The remaining notes are on the crystal's structure and ground state.", "By the formula's charges, there are holes on its Hg or its anions, which r²SCAN may spread too far. So the real crystal may have moments or a gap, as most other salts with such holes do in our calculations."]}, "run_times": {"this_property": ["r²SCAN single point with band energies, 8 runs (9 atoms, 288 k-points): from 9 s (bands at 320 k-points) to 26 s (bands at 1,476 k-points) on 16 vCPUs, summing to 2.1 min.", "BoltzTraP2, band interpolation and Boltzmann transport, 4 runs (9 atoms, 2 bands): from 2 s (152 irreducible k-points) to 36 s (2,952 irreducible k-points) on 4 vCPUs (Intel Xeon), summing to 44 s.", "Together these used 37 vCPU-minutes."]}}